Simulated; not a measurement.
{"formula": "UOF4", "space_group": "R3m", "property": "piezoelectric response", "method": {"name": "r²SCAN, from the Berry phases and stresses of strained cells, the Born charges and the vibrations at Γ, at 0 K", "program": "dft", "known_error": "In our tests of r²SCAN on three crystals like wurtzite, d₃₃ was 2 to 20% from the measured one, and a soft crystal's coefficients, or those whose electrons' and atoms' parts largely cancel, can be much further off."}, "notes": ["The coefficients are the independent ones of one domain, in Voigt's notation, with x along a and y in the plane of a and b. e is for a held strain, and d for a free crystal. Both change sign in the inverted crystal.", "The values leave out spin–orbit coupling.", "The remaining notes are on the crystal's structure and ground state.", "Where empty 5f levels set the gap, that in r²SCAN can be far narrower than a hybrid functional's, and we haven't tested it against measurement.", "With spin–orbit coupling a gap in r²SCAN is usually too narrow, so it needn't be nearer the real one than the gap without."], "caution": "Some of these results are doubtful; see the notes after them.", "structure": {"cell": {"a": 13.348, "c": 5.68}, "sites": [["U", "9b", 0.1379, 0.8621, 0], ["O", "9b", 0.196, 0.804, 0.2012], ["F", "9b", 0.0748, 0.9252, 0.7718], ["F", "9b", 0.0774, 0.9226, 0.261], ["F", "18c", 0.0912, 0.3801, 0.7485]], "relaxed_in": "r²SCAN", "starting_structure": "a measured one from the Crystallography Open Database"}, "values": {"largest_longitudinal_e_C_per_m2": null, "largest_longitudinal_d_pC_per_N": null, "largest_shear_d_pC_per_N": null, "size_of_hydrostatic_d_pC_per_N": null, "largest_longitudinal_g_mV_m_per_N": null, "largest_thickness_coupling_k2_percent": null, "largest_shear_thickness_coupling_k2_percent": null, "largest_clamped_film_e31f_C_per_m2": null, "largest_harvesting_figure_GPa": null, "e_C_per_m2": null, "d_pC_per_N": null}, "ground_state": {"method": "r²SCAN", "program": "dft", "energy_above_hull_meV_per_atom": 27, "magnetic_order": "none"}, "notes_on_the_results": {"notes": ["No reliable coefficients were found. With the atoms free, the lowest eigenvalue of the elastic constants, which counts a shear's constant twice, is −8.3 GPa. That rests on the vibration at 10 cm⁻¹, a small error in which would change it greatly, so the calculation can't tell whether the crystal is mechanically stable. The lowest eigenvalue belongs to a strain in the proportions ε₅ = 0.7, ε₆ = 1, with x along a and y in the plane of a and b. What the strained cells gave in r²SCAN follows. Those numbers are for a cell that is held in this shape, and don't count as results. Elastic constants, with the atoms free and no field: C₁₁ = 43.1, C₁₂ = 29.6, C₁₃ = 15.4, C₃₃ = 24.2, C₄₄ = 18.0 and C₁₄ = −15.5 GPa. Piezoelectric stress coefficients, with x along a and y in the plane of a and b: e₁₅ = 0.11, e₂₂ = 1.04, e₃₁ = −0.32 and e₃₃ = −0.05 C/m².", "The lowest vibration at Γ, at 10 cm⁻¹, is too near zero to tell whether the crystal would distort."]}, "run_times": {"this_property": ["r²SCAN DFPT Γ-point phonons, permittivity and Born charges with their ground state (18 atoms, 80 k-points, 96-point k-mesh for the field's response in a reduced basis): 14 min on 16 vCPUs (AMD EPYC).", "r²SCAN single point with Berry-phase polarisation (18 atoms, 5×5×5 k-mesh): 75 s on 4 vCPUs (AMD EPYC).", "r²SCAN single point with Berry-phase polarisation, 4 runs (18 atoms, 5×5×5 k-mesh): 48 to 54 s each on 16 vCPUs (AMD EPYC), summing to 3.4 min.", "Together these used 4.8 vCPU-hours."]}}